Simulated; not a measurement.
{"formula": "NbVMn", "space_group": "Imma", "property": "relaxed structure and formation energy", "method": {"name": "r²SCAN", "program": "dft", "known_error": "On magnetic metals in our tests, it missed measured formation enthalpies by 0.08 eV per atom and volumes by 2% on average. Its competing phases and elements may have used any of our builds. Put on one zero, their energies agreed within 0.13 meV per atom in nine of ten, but about one magnetic run in fifty ended in another state."}, "notes": ["A learned potential took the relaxation's first steps, and DFT finished it. No distortion of lower symmetry was looked for, except any that an order of spins or orbitals brings, so the crystal may be unstable against one.", "The hull is built from a list of measured and predicted phases of these elements, in the same method. Most of those were relaxed by a learned potential and then loosely by DFT, which in a few left the potential's cell as it was.", "In our tests the cohesive energies of 22 transition metals missed by 0.4 eV per atom on average, and a compound carries its elements' errors in proportion.", "The states at the Fermi level are averaged over about 0.1 eV.", "The formation energy is relative to bcc Nb, bcc V and antiferromagnetic δ-Mn (lower in r²SCAN than its usual form).", "r²SCAN can give a metal moments that are too large, or that the real one lacks, and can choose the wrong order."], "caution": "Some of these results are doubtful; see the notes after them.", "structure": {"cell": {"a": 4.947, "b": 5.068, "c": 6.935}, "sites": [["Nb", "4e", 0, 0.25, 0.6271], ["V", "4c", 0.25, 0.25, 0.25], ["Mn", "4a", 0, 0, 0]], "relaxed_in": "r²SCAN", "before_relaxation": {"source": "a calculated one from the Alexandria database", "space_group": "Imma", "cell": {"a": 4.985, "b": 5.017, "c": 6.865}, "sites": [["Nb", "4e", 0, 0.25, 0.6284], ["V", "4c", 0.25, 0.25, 0.25], ["Mn", "4a", 0, 0, 0]]}}, "values": {"formation_energy_eV_per_atom": -0.101, "energy_above_hull_meV_per_atom": 48, "cohesive_energy_eV_per_atom": 4.88, "band_gap_eV": 0.0, "states_at_fermi_level_per_eV_per_atom": 0.6, "unenhanced_sommerfeld_coefficient_mJ_per_K2_per_mol_of_atoms": 1.41, "density_g_per_cm3": 7.59, "volume_Å3_per_atom": 14.49, "magnetic_order": "antiferromagnetic", "kind_of_order_is_decided_in_this_method": true, "net_moment_μB_per_formula_unit": 0.0, "dimensions_of_bonding": 3, "is_polar": false, "nearest_neighbours_Å": {"V–V": 2.47, "V–Mn": 2.48, "Nb–Mn": 2.88}, "neighbours": {"Nb": "6 Mn (2 at 2.88 and 4 at 2.92 Å), 6 V (2 at 2.89 and 4 at 2.95 Å) and 4 Nb (2 at 3.00 and 2 at 3.09 Å)", "V": "2 V at 2.47 Å, 4 Mn at 2.48 Å and 6 Nb (2 at 2.89 and 4 at 2.95 Å) [icosahedron]", "Mn": "4 V at 2.48 Å, 2 Mn at 2.53 Å and 6 Nb (2 at 2.88 and 4 at 2.92 Å) [icosahedron]"}, "lowest_mixture_of_other_formulas": [{"formula": "VMn", "space_group": "Pm-3m", "share_of_atoms": 0.667, "formation_energy_eV_per_atom": -0.224, "structure_is_from": "the Materials Project"}, {"formula": "Nb", "share_of_atoms": 0.333}], "energy_above_that_mixture_meV_per_atom": 48}, "notes_on_the_results": {"notes": ["Another structure of this formula, one built by analogy with a form of NbVNi, in space group Amm2, lies 34 meV per atom above the crystal.", "The relaxed crystal is itself among the listed phases, one built by analogy with a form of NbVCr.", "In its magnetic order, a distortion strains the crystal by up to 0.4%, which is averaged out in the structure that is given."]}, "run_times": {"relaxation_and_ground_state": ["The learned potential PET-OMat, first guess at the structure, which DFT may not use (6 atoms): 10 s on 4 vCPUs (AMD EPYC).", "r²SCAN single point, 2 runs (6 atoms, spin-polarised): 20 s (5×5×5 k-mesh) and 3.2 min (432 k-points, light settings) on 4 vCPUs (Intel Xeon).", "r²SCAN relaxation, 3 runs (spin-polarised): from 16 s (6 atoms, 432 k-points, 6 steps) to 34 s (12 atoms, 256 k-points, 6 steps) on 16 vCPUs (Intel Xeon), summing to 73 s.", "r²SCAN single point, 7 runs (6 atoms): from 13 s (8×8×8 k-mesh, light settings) to 49 s (10×10×10 k-mesh, spin-polarised) on 4 vCPUs (Intel Xeon), summing to 3.0 min.", "r²SCAN single point, 14 runs (spin-polarised): from 12 s to 41 s (both of those: 12 atoms, 256 k-points, light settings) on 16 vCPUs (Intel Xeon), summing to 6.0 min.", "r²SCAN single point with band energies (12 atoms, 500 k-points, bands at 356 k-points, spin-polarised): 2.1 min on 16 vCPUs (Intel Xeon).", "Together these used 2.9 vCPU-hours."]}}